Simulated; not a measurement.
{"formula": "SrCu2F8", "space_group": "C2/m", "property": "electronic permittivity and Born charges", "method": {"name": "HSE06 perturbation theory, with the ions held, on the structure from r²SCAN+rVV10", "program": "dft", "known_error": "In our tests of HSE06 on 19 crystals without moments, the electronic permittivity was typically 2% from the measured one, and at worst 35% too low."}, "notes": ["The indices and the reflectance, at normal incidence, hold well below the gap and above the vibrations, and the polarisability is by Clausius and Mossotti's relation. A single permittivity is a mean over directions, and the single index and the reflectance follow from the mean electronic permittivity. The principal indices are listed lowest first, and the birefringence is their spread.", "Tensors have x along a and y in the plane of a and b, and a Born tensor is that of the atom at its site's listed position, with a row for each direction of the field. An element's sites are numbered in the structure's order.", "The structure's stability wasn't tested in HSE06.", "The remaining notes are on the crystal's structure and ground state.", "In our tests on oxides and fluorides of Cu or Ag that is beyond divalent, the gap in r²SCAN+rVV10 was typically 45 to 65% narrower than HSE06's, which may itself be too wide."], "caution": "Some of these results are doubtful; see the notes after them.", "structure": {"cell": {"a": 8.623, "b": 7.346, "c": 4.858, "beta": 101.37}, "sites": [["Sr", "2a", 0, 0, 0], ["Cu", "4i", 0.3801, 0, 0.72], ["F", "4i", 0.1725, 0, 0.6654], ["F", "4i", 0.4109, 0, 0.2279], ["F", "8j", 0.12, 0.262, 0.2672]], "relaxed_in": "r²SCAN+rVV10", "starting_structure": "a calculated one from the Alexandria database"}, "values": {"electronic_permittivity": 2.44, "refractive_index": 1.56, "principal_refractive_indices": [1.401, 1.621, 1.656], "birefringence": 0.255, "reflectance_below_the_gap": 0.048, "electronic_polarisability_Å3_per_formula_unit": 11.7, "electronic_permittivity_tensor": [[2.62, 0, 0.07], [0, 2.74, 0], [0.07, 0, 1.97]], "born_charges_e": [{"site": "Sr", "mean": 2.84, "tensor": [[2.78, 0, -0.29], [0, 3.39, 0], [-0.01, 0, 2.36]]}, {"site": "Cu", "mean": 2.11, "tensor": [[2.31, 0, 0.07], [0, 2.34, 0], [0.02, 0, 1.69]]}, {"site": "F1", "mean": -0.94, "tensor": [[-1.72, 0, 0.15], [0, -0.4, 0], [0.01, 0, -0.7]]}, {"site": "F2", "mean": -0.83, "tensor": [[-1.23, 0, -0.01], [0, -0.25, 0], [0.03, 0, -1.0]]}, {"site": "F3", "mean": -0.88, "tensor": [[-0.38, 0.02, -0.03], [-0.09, -1.69, -0.29], [-0.03, -0.15, -0.58]]}]}, "ground_state": {"method": "r²SCAN+rVV10", "program": "dft", "energy_above_hull_meV_per_atom": 108, "magnetic_order": "none"}, "notes_on_the_results": {"notes": ["Light that passes straight through the layers has indices of 1.619 and 1.656, which differ by 0.037.", "Where the gap without exact exchange is narrow or closed, as it is here, HSE06's electronic permittivity can be far off.", "The remaining notes are on the crystal's structure and ground state.", "Another structure of this formula, one from Alexandria in space group C2, lies 41 meV per atom below the crystal."]}, "run_times": {"this_property": ["HSE06 single point (11 atoms, 60 k-points): 28 s on 16 vCPUs (Intel Xeon).", "HSE06 DFPT permittivity and Born charges with their ground state (11 atoms, 60 k-points, further k-points of its own for the field's response): 74 s on 16 vCPUs (Intel Xeon).", "Together these used 27 vCPU-minutes."]}}